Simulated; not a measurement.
{"fragment": "NH3", "formula": "H3N", "covered_by": "PF3*, 3 in the cell, or 3.0 a nm²", "face": "Rh(111)", "about": "Part of a network of reactions for the thermal atomic layer deposition of Rh on itself. The slab was cut from the crystal at rev-vdW-DF2's lattice (a = 3.811 Å), and is 6.6 Å thick, with its lowest 50% of atoms held. In rev-vdW-DF2's tests of this slab with Cl, CO and an adatom, a finer k-mesh than the energies' moved an energy of adsorption by up to 0.01 eV (0.6%), a wider cell (where the site was the same) by 0.04 eV (2.1%), and more held layers by 0.06 eV (3.0%), where the percentages are of those energies' mean size. The clean slab has no moment in rev-vdW-DF2, but r²SCAN+rVV10 has a magnetic state that is 3 meV an atom lower, which isn't used.", "method": "Plane-wave PAW DFT in our DFT code. rev-vdW-DF2 made the structures and vibrations, from starts that learned potentials proposed, and r²SCAN+rVV10, optB88-vdW and RPBE are single points on those structures. optB88-vdW is close kin to rev-vdW-DF2, so their agreement shows little. RPBE has no dispersion, so it binds large fragments too weakly, to the slab and to each other. A star marks what is adsorbed. Energies are electronic, with no zero-point energy unless they say so. PET-MAD ran with D3 dispersion. The slab is Rh64, with its lowest 32 atoms held, in a cell of 1.01 nm² by 22.5 Å, with a dipole correction. Its k-mesh is 2×2 shifted for structures and 3×3 shifted for energies, which are extrapolated from a Gaussian smearing of 0.2 eV. Each energy had a search for lower electronic states. rev-vdW-DF2's also tested for a magnet, and the other methods have spin only where it found one. In a bond or a structure the slab's atoms are marked (s) and the layer's (l), and z is from the slab's highest atom under the layer alone. Atoms count as bonded within 1.22 times the sum of their covalent radii plus 0.1 Å, and hollows of different stacking aren't told apart. Wavenumbers are with the slab held still, so by the reduced mass the stretch of a bond to one of its atoms is too low, by up to about half where that atom is much the lighter. The layer is held still too, so the stretch of a heavy atom's bond to one of its light atoms can be several times too low. The layer's copies are spectators, and whatever the equation names is added to them. Every structure has that same count, which stay whole on the slab but are arranged anew, and its energy is taken against the layer alone, as its own search arranged it, which needn't be the lowest way. What is added can squeeze the spectators into the rest of a small cell, which can cost more than on a wide face at this coverage. Only a metal atom that is added, bare or in a complex, may bond to spectators, and not if one of its ligands is their like. Any other bond to one counts as another species, and so as another step. Whether such a layer would form, or last at a process's temperature, isn't tested here.", "the_layer_alone_in_rev-vdW-DF2": {"copies_by_their_bonds": {"P to 1 Rh": 3}}, "known_errors": ["Against 9 binding energies of H, O and small molecules on Ru, Rh and Ir, derived from measurements, the mean absolute error was 0.33 eV (29% of the mean size) in rev-vdW-DF2, 0.49 (43%) in r²SCAN+rVV10, 0.33 (29%) in optB88-vdW and 0.29 (25%) in RPBE. In rev-vdW-DF2, all of them were too strong. RPBE's error is mostly that of NH₃ and two alkanes, which it binds too weakly or not at all. In rev-vdW-DF2, 7 differences between them of over 0.2 eV (0.61 on average) were 25% off, and 100% had the right sign. So rev-vdW-DF2 missed our pass mark (0.2 eV and 25%, with differences under 50% off and 85% right in sign). Trends between faces are barely tested. No measured case had a halogen, a precursor or a large ligand, or was on Mo or a compound.", "That check is of clean faces. Among spectators only two values were checked, water's binding among O on Ru and CO's barrier to burning among O on Rh (with 0.44 of a layer, against the measured 0.5), and the mean absolute error was 0.18 eV (20% of the mean size) in rev-vdW-DF2, 0.33 (37%) in r²SCAN+rVV10, 0.18 (21%) in optB88-vdW and 0.27 (30%) in RPBE. These are too few for a pass.", "A lower arrangement may exist. A fragment that is no step's reactant has seldom had such a start.", "Of 161 random states and tops on covered faces, a search twice as long from another seed found one lower by over 0.1 eV for 29 (18%), by 1.12 eV at most, and only a higher one for 25. It found one for 1 of the 2 that had none.", "In 14 random cases with no spin in the narrower cells, VASP's r²SCAN+rVV10 gave the saddles' heights over their two ends within 0.008 eV of this program's on average (1.0% of their mean size), and 0.04 eV at worst."], "search": "The learned potential PET-MAD relaxed 72 starts, and then 48 changes to the lowest. Another learned potential relaxed the lowest again. DFT relaxed 4 of the proposed structures.", "reaction": "NH3(g) → NH3*", "its_energy_eV": {"covered": {"rev-vdW-DF2": -1.27, "r²SCAN+rVV10": -1.39, "optB88-vdW": -1.29, "RPBE": -0.67, "range": "0.72 eV, 62% of their mean size (0.12 eV without RPBE)", "signs": "agree"}, "clean": {"rev-vdW-DF2": -1.14, "r²SCAN+rVV10": -1.26, "optB88-vdW": -1.13, "RPBE": -0.59}}, "rise_from_the_clean_face_eV": {"rev-vdW-DF2": -0.14, "r²SCAN+rVV10": -0.13, "optB88-vdW": -0.15, "RPBE": -0.08, "range": "0.07 eV, 56% of their mean size (0.02 eV without RPBE)", "signs": "agree"}, "in_rev-vdW-DF2": {"bonded": "N to 1 Rh", "bonded_on_the_clean_face": "N to 1 Rh", "bonds_to_the_slab_Å": {"N1–Rh(s)": [2.14]}, "own_bonds_Å": {"N1–H2": 1.03, "N1–H3": 1.02, "N1–H4": 1.02}, "bader_charge_e": 0.22, "bader_charges_e": {"N1": -0.98, "H2": 0.4, "H3": 0.4, "H4": 0.4}, "work_function_eV": {"the_layer_alone": 5.61, "with_it": 5.06}, "wavenumbers_cm-1": "73 116 134 360 628 642 1176 1578 1586 3319 3426 3436", "to_the_nearest_spectators_Å": ["H3–F(l) 2.41", "H4–F(l) 2.45", "H2–F(l) 3.01"], "structure_Å": "N1 0.00 0.00 2.08; H2 -0.97 0.03 2.41; H3 0.44 -0.85 2.45; H4 0.49 0.82 2.45; Rh(s) 0.05 -0.01 -0.06; F(l) 0.33 -3.22 2.89; F(l) 0.30 3.22 2.89; F(l) -3.94 0.04 2.92"}, "run_times": ["a search for a fragment's layers with the learned potential PET-MAD (96 atoms): 1,648 s on 16 vCPUs (AMD EPYC).", "anneals by molecular dynamics, and relaxations with a learned potential, and not DFT (76 atoms): 96 s on one shared H100.", "relaxations with a learned potential, and not DFT, 2 runs (76 to 80 atoms): 1 to 2 s each on one shared H100.", "rev-vdW-DF2 relaxation of a slab in our DFT code, 8 runs (76 to 80 atoms): 60 to 200 s each on 16 vCPUs (AMD EPYC).", "rev-vdW-DF2 single point on a slab in our DFT code, with a search for lower electronic states, 3 runs (76 to 80 atoms): 48 to 614 s each on 16 vCPUs (AMD EPYC, Intel Xeon).", "a search for a fragment's poses with the learned potential PET-MAD (68 atoms): 59 s on 16 vCPUs (AMD EPYC).", "a search for a fragment's poses among spectators with the learned potential PET-MAD (80 atoms): 362 s on 16 vCPUs (Intel Xeon).", "r²SCAN+rVV10 single point on a slab in our DFT code, with a search for lower electronic states, 2 runs (76 to 80 atoms): 117 to 322 s each on 16 vCPUs (AMD EPYC, Intel Xeon).", "optB88-vdW single point on a slab in our DFT code, with a search for lower electronic states, 2 runs (76 to 80 atoms): 39 to 139 s each on 16 vCPUs (AMD EPYC, Intel Xeon).", "RPBE single point on a slab in our DFT code, with a search for lower electronic states, 2 runs (76 to 80 atoms): 33 to 44 s each on 16 vCPUs (AMD EPYC, Intel Xeon).", "rev-vdW-DF2 force constants of an adsorbate by finite differences in our DFT code (80 atoms): 472 s on 16 vCPUs (AMD EPYC)."]}